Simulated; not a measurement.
{"formula": "Rb4La3CeO8", "space_group": "R-3m", "property": "effective masses", "method": {"name": "r²SCAN+U without spin–orbit coupling or phonons, as the bare bands' conductivity masses, averaged over each edge's carriers at 300 K", "program": "The DFT code and BoltzTraP2 26.3.1"}, "notes": ["A carrier's mass is the harmonic mean over directions.", "The distance to the next band is the least at one k-point, among the states within 0.1 eV of the edge.", "A density-of-states mass is that of one band with both spins which would hold as many carriers.", "The moments are held in their order, which a real crystal may have lost at 300 K. Another order, even of nearly the same energy, can halve or double a heavy mass.", "Values are capped at 50 mₑ. A heavier mass is only rough, and the interpolation's noise can make it far too light.", "The calculated cell is nearly 4 copies of a smaller one. That folds the bands, so the next band can be the same one, brought from another wavevector.", "These masses can depend strongly on the U, and with the same U two codes differed by a quarter in one of our tests. Real carriers in such a crystal may hop as small polarons, which are left out.", "The remaining notes are on the crystal's structure and ground state.", "In our tests on UO₂, CeO₂ and CeF₃, the gap in r²SCAN+U was about 1 to 3 eV too narrow (against the measured gaps in Chen and Kaltsoyannis, J. Phys. Chem. C 126, 11426, 2022; Lukens et al., Chemical Science, 2023; and Itoh et al., Journal of Luminescence, 2009).", "r²SCAN+U can choose the wrong magnetic order, or give one to a crystal that really has none."], "caution": "Some of these results are doubtful; see the notes after them.", "structure": {"cell": {"a": 7.449, "c": 19.599}, "sites": [["Rb", "3a", 0, 0, 0], ["Rb", "9e", 0.5, 0, 0], ["La", "9d", 0.5, 0, 0.5], ["Ce", "3b", 0, 0, 0.5], ["O", "6c", 0, 0, 0.2274], ["O", "18h", 0.1652, 0.8348, 0.5607]], "relaxed_in": "r²SCAN+U (U = 1 eV on Ce)", "starting_structure": "a calculated one from the Alexandria database"}, "values": {"electron_mass_mₑ": 0.72, "electron_masses_by_direction_mₑ": {"in the ab plane": 0.76, "along c": 0.66}, "electron_density_of_states_mass_mₑ": 1.1, "effective_density_of_conduction_states_at_300_K_per_cm3": 2.7e+19, "distance_to_the_next_conduction_band_of_its_spin_eV": 0.0, "distance_to_the_conduction_bottom_of_the_other_spin_eV": 0.02, "hole_mass_mₑ": "over 50", "hole_masses_by_direction_mₑ": {"in the ab plane": "over 50", "along c": "over 50"}, "hole_density_of_states_mass_mₑ": 14, "effective_density_of_valence_states_at_300_K_per_cm3": 1.3e+21, "distance_to_the_next_valence_band_of_its_spin_eV": 2.81, "distance_to_the_valence_top_of_the_other_spin_eV": 2.82}, "ground_state": {"method": "r²SCAN+U", "program": "dft", "energy_above_hull_meV_per_atom": 0, "magnetic_order": "ferromagnetic", "kind_of_order_is_decided_in_this_method": false}, "notes_on_the_results": {"notes": ["Two bands of one spin meet at the conduction bottom, to within 5 meV.", "Holes: 280 mₑ in the ab plane and 89 along c, with a harmonic mean of 160. Their density-of-states mass, that of one band with both spins which would hold as many carriers as all their valleys do, is 13.9 mₑ. At the edge's own wavevector, the next band of its spin lies 2.81 eV lower. Among the states within 0.1 eV of the edge, that vertical distance is no smaller. The other spin's edge lies about 2.82 eV lower.", "The gap of these bands, 1.04 eV, is well under HSE06's, 2.47, so their edges may be other states than the real ones, or have other shapes.", "The conduction band may be cerium's 4f, which r²SCAN misplaces.", "The remaining notes are on the crystal's structure and ground state.", "The magnetic order is undecided, since the lowest states are too close to rank with confidence. The spins lie 7.4 Å or more apart and hardly couple, so they would be paramagnetic at all but the lowest temperatures."], "on_the_method": {"known_error": "We have no test on magnets or on bands as narrow as its holes', whose masses depend strongly on the functional and the U, and whose real carriers often hop as small polarons."}}, "run_times": {"this_property": ["r²SCAN+U single point with band energies, 5 runs (16 atoms, 128 k-points, spin-polarised): from 25 s (bands at 32 k-points) to 84 s (bands at 320 k-points) on 16 vCPUs, summing to 3.8 min.", "BoltzTraP2, band interpolation and Boltzmann transport (16 atoms, 9 bands, 201 irreducible k-points): 3 s on 4 vCPUs (Intel Xeon).", "Together these used 61 vCPU-minutes."]}}